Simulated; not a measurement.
{"subject": "A step of wet etching: the Si–Ge bond of Si(OH)₃–GeH₃, attacked in water by NH₂O⁻, with 3 further water molecules", "context": "The cluster is a free molecule that stands for one site of SiGe, with no lattice to hold it. The etchant is met in alkalis with hydroxylamine. Clusters and etchants are crossed systematically, so this needn't be a workable etch, and one step's rate isn't a film's etch rate.", "cluster_smiles": "O[Si:1](O)(O)[GeH3:2]", "etchant_smiles": "[O-:3]N", "numbered_atoms": "1 is the centre, 2 leaves it, and 3 or an atom like it attacks. Protons on N, O, S and halogens are free to move, so the names are of the starting forms.", "total_charge": -1, "method": {"search": "A learned potential (OrbMol-v2), with a correction for the solvent that we fitted to DFT, searched at random for the complexes, intermediates and saddles, with protons passing directly or by way of the other molecules. It kept only paths on which the named etchant breaks the named bond, though a water may bind the centre too, and which leave the cluster's other bonds whole. So an attack by another of the molecules, on another bond or on a capping group may be faster. Most of that search ran on a quicker network that we taught to copy the potential, which then refined the lowest. All structures are closed shells, so no path by way of radicals, or of the solid's own electrons and holes, was searched.", "structures_and_vibrations": "B3LYP-D4 in PySCF, in a C-PCM continuum of water with SMD's radii (but at least 2 Å for metals), then converged the lowest candidates, followed each saddle downhill to both its ends by relaxations in short steps, and gave the vibrations, by differences of its forces. Its basis is def2-SVP on H to F, and def2-TZVP on heavier atoms without the main groups' f functions, with diffuse functions on N, chalcogens and halogens. Every structure, vibration and energy here is from DFT or beyond. ", "energies": "Final energies are single points by PySCF, in the def2-TZVPD basis with density fitting, in SMD's continuum of water at 25 °C, with SMD18's radii for Br and I and at least 2 Å for each metal. Elements past Kr have def2's scalar-relativistic core potentials, and there is no other relativity, no spin–orbit coupling and no counterpoise correction. The second continuum is C-PCM, with 1.2 times the van der Waals radii (1.32 Å for H, and at least 2.4 Å for metals) and no surface tensions. The values in a vacuum are on the same structures. There most ions with two or more negative charges don't bind their last electrons, which only the basis holds in. CCSD(T) is a composite estimate of its basis limit in a vacuum, with ωB97M-V's solvation energy added: Hartree–Fock in quadruple zeta, MP2's correlation extrapolated from triple and quadruple zeta (both by PySCF), and Psi4's DLPNO-CCSD(T) less its local MP2 in triple zeta, with its normal cut-offs, but for a tight one on pairs and looser ones on triples. The bases are jun-cc-pV(n+d)Z for H, B to F and Al to Cl, cc-pwCVnZ for the d block, and aug-cc-pwCVnZ less its highest diffuse shell for the heavier p block, with core potentials from Cu on. The d block's outer cores and the heavier p block's d shells are correlated, and other cores are frozen. On 14 small reactions of ours, the local approximation was 0.014 eV (0.6% of their mean size) from canonical CCSD(T) on average, and at most 0.04 eV (3%), and bound every complex a little too weakly.", "charges_and_bond_orders": "Charges, Wiberg's bond orders (both in intrinsic atomic orbitals) and frontier levels are ωB97M-V's in SMD. Atoms are numbered by their lines in that point's own structure, and angles are in degrees.", "free_energies": "A free energy adds to each method's energy the zero-point and thermal terms of a rigid rotor and harmonic oscillator, with Grimme's free-rotor entropy for soft modes, at 1 mol/L. Each state is the lowest arrangement that was found for it, with no symmetry number or entropy of conformers, so values are for one bond. Changes of conformer and of hydrogen bonds, the moves of protons away from an intermediate's centre or within the reactants' and products' complexes, and a metal's uptake of water are all taken to be fast.", "barriers_and_rates": "The barrier is the largest rise in free energy along the path, from the separate reactants, their complex, or any intermediate that is reached before that rise's top. B3LYP-D4, with estimated thermal terms, judges which minima off the path are so reached. But where such a minimum seemed deep enough to raise the barrier, and its way in lay within about 30 kJ/mol of that top, ωB97M-V at 25 °C settles it for all methods. Every method's barrier is along the path that is lowest by ωB97M-V, which needn't be its own lowest. Rates are Eyring's, with no tunnelling or recrossing. The continuum is that of pure water at 25 °C at every temperature, which is a rough stand-in for a hot or concentrated bath, and its own entropy is counted in the energy. Bringing molecules together costs a gas's entropy here, so a barrier from the separate reactants probably grows too fast with temperature, by roughly 15 kJ/mol in 100 K, and these rates give no reliable activation energy."}, "known_errors": "These calculations missed their check against measurements, in every method. On 31 measured rates of molecules in water, ωB97M-V's barriers are 13 kJ/mol (17%) off on average, which is over a hundredfold in rate. It orders 49 of 53 clearly different pairs of molecules' rates rightly, but its differences are about as far off as the measured ones are large. Against 19 etch rates of Si, Ge and their compounds, each taken as one site's barrier, it's 27 kJ/mol (30%) off, and orders only 16 of 21 clear pairs rightly, so it doesn't predict selectivities. Its 22 activation energies are 30 kJ/mol (51%) too low on average. No molecule tested an oxidation, fluoride's attack on Si, or any bond of Si or Ge but Si–O, and nothing tested HfO₂, ZrO₂, a low-k film or any III–V compound but AlN. For bonds of Ge, ωB97M-V rightly makes SiGe slower than Si in TMAH, but with a barrier 40 kJ/mol (46%) too high. That of Ge in H₂O₂ is 57 (83%) too high, which wrongly makes it slower than Si there, though it really etches far faster. In our own tests, three new searches in place of the one, with an earlier and less thorough way of following them up, moved 102 barriers by 4 kJ/mol (6%) on average, 13 of them by over 10, and by at most 26. Converging and vibrating the structures again in a triple-zeta basis on every atom moved 21 smaller cases' barriers by 1.2 kJ/mol (1.4%) on average, and by at most 4. The forces leave out the grid's response. Adding it, on a finer grid, moved 34 structures' free energies by 0.3 kJ/mol on average (0.4% of a typical barrier), and by at most 3.", "separate_reactants": {"about": "The zero of every level is the cluster alone at 1 mol/L, and the etchant together with its waters at 1 mol/L, each in the continuum. The etchant's waters are arranged as in a further search, for forms with fewer hydrogen bonds, whose softer vibrations lower the free energy. ", "cluster": {"centre": "Si2", "centre's_charge": 1.61, "centre's_neighbours": [{"atoms": "Si2–Ge5", "group": "GeH₃, which leaves", "length_ang": 2.386, "bond_order": 0.88, "charge": 0.12}, {"atoms": "Si2–O1", "group": "OH", "length_ang": 1.647, "bond_order": 0.74, "charge": -0.92, "hydrogen_bonds_accepted": 0, "angle_from_the_leaving_atom": 112}, {"atoms": "Si2–O3", "group": "OH", "length_ang": 1.647, "bond_order": 0.74, "charge": -0.92, "hydrogen_bonds_accepted": 0, "angle_from_the_leaving_atom": 112}, {"atoms": "Si2–O4", "group": "OH", "length_ang": 1.647, "bond_order": 0.74, "charge": -0.92, "hydrogen_bonds_accepted": 0, "angle_from_the_leaving_atom": 112}], "highest_filled_eV": -9.786, "lowest_empty_eV": 0.733}, "etchant_with_its_waters": {"molecules": "H₂NO⁻ + 3 H₂O", "highest_filled_eV": -8.154, "imaginary_modes_counted_as_real_per_cm": ["20i"]}}, "mechanism": "associative: the centre takes a new group, and the bond breaks afterwards", "lowest_path_found": [{"point": "the reactants' complex", "molecules": "GeSiH₅O₃⁻ + H₃NO + 3 H₂O", "free_energy_at_25_C_kJ_per_mol": {"ωB97M-V": -23.0, "PBE0-D3(BJ)": -27.7, "r²SCAN-D4": -28.7, "LC-ωPBE-D3(BJ)": -20.9, "ωB97M-V in C-PCM": -31.8}, "energy_without_thermal_terms_by_ωB97M-V_kJ_per_mol": -99.7, "centre": "Si2", "centre's_charge": 1.57, "centre's_neighbours": [{"atoms": "Si2–Ge5", "group": "GeH₃, which leaves", "length_ang": 2.398, "bond_order": 0.83, "charge": 0.05}, {"atoms": "Si2–O1", "group": "OH", "length_ang": 1.661, "bond_order": 0.71, "charge": -0.95, "hydrogen_bonds_accepted": 0, "angle_from_the_leaving_atom": 107}, {"atoms": "Si2–O3", "group": "OH", "length_ang": 1.654, "bond_order": 0.74, "charge": -0.96, "hydrogen_bonds_accepted": 0, "angle_from_the_leaving_atom": 108}, {"atoms": "Si2–O4", "group": "O", "length_ang": 1.604, "bond_order": 0.9, "charge": -1.04, "hydrogen_bonds_accepted": 3, "angle_from_the_leaving_atom": 110}]}, {"point": "saddle 1", "what": "Between the two ends of its descents, Si2–O6 forms.", "unstable_mode_per_cm": "120i", "that_mode_mostly_changes": ["Si2–O6"], "free_energy_at_25_C_kJ_per_mol": {"ωB97M-V": 18.5, "PBE0-D3(BJ)": 19.5, "r²SCAN-D4": 14.3, "LC-ωPBE-D3(BJ)": 24.9, "ωB97M-V in C-PCM": 14.1}, "energy_without_thermal_terms_by_ωB97M-V_kJ_per_mol": -64.6, "centre": "Si2", "centre's_charge": 1.57, "centre's_neighbours": [{"atoms": "Si2–Ge5", "group": "GeH₃, which leaves", "length_ang": 2.385, "bond_order": 0.84, "charge": 0.09}, {"atoms": "Si2–O1", "group": "OH", "length_ang": 1.706, "bond_order": 0.63, "charge": -0.95, "hydrogen_bonds_accepted": 0, "angle_from_the_leaving_atom": 102}, {"atoms": "Si2–O3", "group": "OH", "length_ang": 1.664, "bond_order": 0.73, "charge": -0.93, "hydrogen_bonds_accepted": 0, "angle_from_the_leaving_atom": 116}, {"atoms": "Si2–O4", "group": "OH", "length_ang": 1.652, "bond_order": 0.76, "charge": -0.95, "hydrogen_bonds_accepted": 0, "angle_from_the_leaving_atom": 118}, {"atoms": "Si2–O6", "group": "O(N)", "length_ang": 2.304, "bond_order": 0.23, "charge": -0.63, "hydrogen_bonds_accepted": 2, "angle_from_the_leaving_atom": 79}]}, {"point": "intermediate 1", "what": "an adduct", "molecules": "GeSiH₈NO₄⁻ + 3 H₂O", "free_energy_at_25_C_kJ_per_mol": {"ωB97M-V": -3.5, "PBE0-D3(BJ)": 7.2, "r²SCAN-D4": 2.0, "LC-ωPBE-D3(BJ)": 5.8, "ωB97M-V in C-PCM": -3.7}, "energy_without_thermal_terms_by_ωB97M-V_kJ_per_mol": -84.0, "centre": "Si2", "centre's_charge": 1.56, "centre's_neighbours": [{"atoms": "Si2–Ge5", "group": "GeH₃, which leaves", "length_ang": 2.418, "bond_order": 0.81, "charge": 0.07}, {"atoms": "Si2–O1", "group": "OH", "length_ang": 1.691, "bond_order": 0.7, "charge": -0.94, "hydrogen_bonds_accepted": 0, "angle_from_the_leaving_atom": 128}, {"atoms": "Si2–O3", "group": "OH", "length_ang": 1.703, "bond_order": 0.65, "charge": -0.89, "hydrogen_bonds_accepted": 1, "angle_from_the_leaving_atom": 118}, {"atoms": "Si2–O4", "group": "OH", "length_ang": 1.751, "bond_order": 0.6, "charge": -0.96, "hydrogen_bonds_accepted": 0, "angle_from_the_leaving_atom": 87}, {"atoms": "Si2–O6", "group": "O(N)", "length_ang": 1.845, "bond_order": 0.47, "charge": -0.61, "hydrogen_bonds_accepted": 2, "angle_from_the_leaving_atom": 86}]}, {"point": "saddle 2", "what": "Between the two ends of its descents, Si2–Ge5 breaks.", "unstable_mode_per_cm": "110i", "that_mode_mostly_changes": ["Si2–Ge5"], "free_energy_at_25_C_kJ_per_mol": {"ωB97M-V": 1.5, "PBE0-D3(BJ)": 10.8, "r²SCAN-D4": 7.0, "LC-ωPBE-D3(BJ)": 24.1, "ωB97M-V in C-PCM": -5.9}, "energy_without_thermal_terms_by_ωB97M-V_kJ_per_mol": -76.4, "centre": "Si2", "centre's_charge": 1.8, "centre's_neighbours": [{"atoms": "Si2–Ge5", "group": "GeH₃, which leaves", "length_ang": 3.029, "bond_order": 0.34, "charge": -0.3}, {"atoms": "Si2–O1", "group": "OH", "length_ang": 1.663, "bond_order": 0.7, "charge": -0.88, "hydrogen_bonds_accepted": 1, "angle_from_the_leaving_atom": 84}, {"atoms": "Si2–O3", "group": "OH", "length_ang": 1.65, "bond_order": 0.74, "charge": -0.9, "hydrogen_bonds_accepted": 0, "angle_from_the_leaving_atom": 85}, {"atoms": "Si2–O4", "group": "OH", "length_ang": 1.654, "bond_order": 0.74, "charge": -0.9, "hydrogen_bonds_accepted": 0, "angle_from_the_leaving_atom": 85}, {"atoms": "Si2–O6", "group": "O(N)", "length_ang": 1.712, "bond_order": 0.59, "charge": -0.63, "hydrogen_bonds_accepted": 1, "angle_from_the_leaving_atom": 177}]}, {"point": "intermediate 2", "what": "an intermediate with the bond broken and a new group on the centre", "molecules": "SiH₅NO₄ + GeH₃⁻ + 3 H₂O", "free_energy_at_25_C_kJ_per_mol": {"ωB97M-V": -40.3, "PBE0-D3(BJ)": -33.2, "r²SCAN-D4": -39.7, "LC-ωPBE-D3(BJ)": -13.6, "ωB97M-V in C-PCM": -47.9}, "energy_without_thermal_terms_by_ωB97M-V_kJ_per_mol": -118.3, "centre": "Si2", "centre's_charge": 1.93, "centre's_neighbours": [{"atoms": "Si2–Ge5", "group": "GeH₃, which leaves", "length_ang": 4.172, "bond_order": 0, "charge": -0.38}, {"atoms": "Si2–O1", "group": "OH", "length_ang": 1.628, "bond_order": 0.78, "charge": -0.93, "hydrogen_bonds_accepted": 0, "angle_from_the_leaving_atom": 156}, {"atoms": "Si2–O3", "group": "OH", "length_ang": 1.631, "bond_order": 0.77, "charge": -0.93, "hydrogen_bonds_accepted": 0, "angle_from_the_leaving_atom": 48}, {"atoms": "Si2–O4", "group": "OH", "length_ang": 1.618, "bond_order": 0.79, "charge": -0.94, "hydrogen_bonds_accepted": 0, "angle_from_the_leaving_atom": 93}, {"atoms": "Si2–O6", "group": "O(N)", "length_ang": 1.681, "bond_order": 0.63, "charge": -0.64, "hydrogen_bonds_accepted": 1, "angle_from_the_leaving_atom": 75}]}, {"point": "saddle 3", "what": "Between the two ends of its descents, H12 moves from O3 to Ge5.", "unstable_mode_per_cm": "1367i", "that_mode_mostly_changes": ["O3–H12", "Ge5–H12"], "free_energy_at_25_C_kJ_per_mol": {"ωB97M-V": -22.6, "PBE0-D3(BJ)": -21.1, "r²SCAN-D4": -33.9, "LC-ωPBE-D3(BJ)": -5.8, "ωB97M-V in C-PCM": -32.7}, "energy_without_thermal_terms_by_ωB97M-V_kJ_per_mol": -88.6, "centre": "Si2", "centre's_charge": 1.9, "centre's_neighbours": [{"atoms": "Si2–Ge5", "group": "GeH₃, which leaves", "length_ang": 4.182, "bond_order": 0, "charge": -0.11}, {"atoms": "Si2–O1", "group": "OH", "length_ang": 1.634, "bond_order": 0.76, "charge": -0.95, "hydrogen_bonds_accepted": 0, "angle_from_the_leaving_atom": 124}, {"atoms": "Si2–O3", "group": "OH", "length_ang": 1.604, "bond_order": 0.87, "charge": -1.0, "hydrogen_bonds_accepted": 1, "angle_from_the_leaving_atom": 38}, {"atoms": "Si2–O4", "group": "OH", "length_ang": 1.648, "bond_order": 0.72, "charge": -0.92, "hydrogen_bonds_accepted": 0, "angle_from_the_leaving_atom": 130}, {"atoms": "Si2–O6", "group": "O(N)", "length_ang": 1.68, "bond_order": 0.64, "charge": -0.67, "hydrogen_bonds_accepted": 0, "angle_from_the_leaving_atom": 74}], "other_changing_bonds": [{"atoms": "O3–H12", "length_ang": 1.266, "bond_order": 0.36}, {"atoms": "Ge5–H12", "length_ang": 1.824, "bond_order": 0.57}]}, {"point": "the products' complex", "molecules": "SiH₄NO₄⁻ + GeH₄ + 3 H₂O", "free_energy_at_25_C_kJ_per_mol": {"ωB97M-V": -100.0, "PBE0-D3(BJ)": -82.3, "r²SCAN-D4": -95.4, "LC-ωPBE-D3(BJ)": -87.9, "ωB97M-V in C-PCM": -95.7}, "energy_without_thermal_terms_by_ωB97M-V_kJ_per_mol": -170.0, "centre": "Si2", "centre's_charge": 1.87, "centre's_neighbours": [{"atoms": "Si2–Ge5", "group": "GeH₄, which leaves", "length_ang": 4.216, "bond_order": 0, "charge": 0.39}, {"atoms": "Si2–O1", "group": "OH", "length_ang": 1.654, "bond_order": 0.72, "charge": -0.94, "hydrogen_bonds_accepted": 0}, {"atoms": "Si2–O3", "group": "OH", "length_ang": 1.652, "bond_order": 0.71, "charge": -0.92, "hydrogen_bonds_accepted": 0}, {"atoms": "Si2–O4", "group": "O", "length_ang": 1.581, "bond_order": 0.99, "charge": -1.09, "hydrogen_bonds_accepted": 2}, {"atoms": "Si2–O6", "group": "O(N)", "length_ang": 1.692, "bond_order": 0.62, "charge": -0.67, "hydrogen_bonds_accepted": 0}]}], "barrier": {"at_25_C_kJ_per_mol": {"ωB97M-V": 41.6, "PBE0-D3(BJ)": 47.3, "r²SCAN-D4": 43.0, "LC-ωPBE-D3(BJ)": 45.8, "ωB97M-V in C-PCM": 45.9}, "range_over_the_methods_kJ_per_mol": 5.7, "that_range_as_percent_of_ωB97M-V's_barrier": 14, "by_ωB97M-V_it_runs": "from the reactants' complex to saddle 1", "its_parts_by_ωB97M-V_kJ_per_mol": {"energy_in_a_vacuum": 34.8, "the_continuum": 0.3, "zero_point_energy": 1.0, "thermal_enthalpy": -4.3, "minus_T_times_entropy": 9.8}, "the_same_rise_by_the_structures'_B3LYP-D4_kJ_per_mol": 59.4}, "rates": [{"celsius": 25, "barrier_by_ωB97M-V_kJ_per_mol": 41.6, "log10_of_the_rate_per_second_with_1_mol_per_L_of_etchant": {"ωB97M-V": 5.5, "PBE0-D3(BJ)": 4.5, "r²SCAN-D4": 5.3, "LC-ωPBE-D3(BJ)": 4.8, "ωB97M-V in C-PCM": 4.7}, "log10_of_the_dilute_rate_constant_from_the_separate_reactants_by_ωB97M-V_L_per_mol_s": 9.5}, {"celsius": 80, "barrier_by_ωB97M-V_kJ_per_mol": 42.7, "log10_of_the_rate_per_second_with_1_mol_per_L_of_etchant": {"ωB97M-V": 6.5, "PBE0-D3(BJ)": 5.7, "r²SCAN-D4": 6.3, "LC-ωPBE-D3(BJ)": 5.9, "ωB97M-V in C-PCM": 5.9}}], "net_reaction": {"about": "That bond's reaction with the neutral reagent, between separate molecules in the continuum with no explicit water, each at 1 mol/L but for water, which is pure. Against eight measured equilibria, ωB97M-V's net reactions are 28 kJ/mol (109%) too favourable for the four in which HF replaces a borate's OH, and 6 (47%) off on average for the rest.", "smiles": "NO + O[Si](O)(O)[GeH3] >> NO[Si](O)(O)O + [GeH4]", "free_energy_at_25_C_kJ_per_mol": {"ωB97M-V": -97.6, "PBE0-D3(BJ)": -80.6, "r²SCAN-D4": -95.0, "LC-ωPBE-D3(BJ)": -87.4, "CCSD(T)": -95.8, "ωB97M-V in C-PCM": -98.8}, "energy_without_thermal_terms_by_ωB97M-V_kJ_per_mol": -94.4}, "other_saddles_or_held_points": {"about": "These are the structures' own B3LYP-D4 energies, with no thermal terms, above the reactants' complex. None is on the paths above.", "list": [{"between": ["the reactants' complex", "an adduct"], "is_a_saddle": true, "energy_kJ_per_mol": 74.6, "changing_bonds_ang": ["Si–O 2.17"]}, {"between": ["intermediate 1", "an adduct"], "is_a_saddle": true, "energy_kJ_per_mol": 76.2, "changing_bonds_ang": ["O–H 1.30", "N–H 1.21"]}]}, "starts_in_the_search": 9135, "series": ["Si–GeH₃, with OH or GeH₃ on the centre, in which what changes is the number of GeH₃ groups on the centre", "Si–GeH₃, with H or OH on the centre, in which what changes is the number of OH groups on the centre", "Si–GeH₃, with OH or F on the centre, in which what changes is the number of F groups on the centre", "M(OH)₃–M′H₃, in which what changes is the elements M and M′", "Si(OH)₃–GeH₃ with each etchant"], "structures_ang": {"the separate cluster": ["O -0.523 -1.989 -0.038", "Si 0.410 -0.636 0.072", "O 1.190 -0.722 1.519", "O 1.567 -0.769 -1.092", "Ge -0.868 1.366 -0.151", "H -1.134 -2.079 -0.785", "H 0.675 -0.618 2.335", "H 2.160 -0.019 -1.254", "H -1.792 1.560 1.068", "H -1.745 1.314 -1.419", "H 0.060 2.593 -0.255"], "the reactants' complex": ["O -0.776 0.732 2.085", "Si 0.379 0.357 0.952", "O 1.641 -0.246 1.835", "O -0.117 -0.682 -0.166", "Ge 1.078 2.412 -0.066", "O 1.215 -2.938 -0.204", "N 2.254 -2.682 0.740", "O -3.175 1.391 0.904", "O 0.314 -0.123 -2.753", "O -2.692 -0.726 -0.741", "H -1.644 1.036 1.720", "H 1.964 -1.138 1.497", "H 0.668 -2.089 -0.211", "H 1.496 3.503 0.953", "H -0.043 3.050 -0.927", "H 2.288 2.235 -1.018", "H 3.138 -2.758 0.227", "H 2.241 -3.466 1.399", "H -3.107 2.219 0.404", "H -3.098 0.672 0.224", "H 0.267 0.841 -2.831", "H 0.172 -0.302 -1.782", "H -2.759 -0.559 -1.693", "H -1.704 -0.739 -0.546"], "saddle 1": ["O 1.765 2.662 1.822", "Si 0.689 1.640 0.980", "O 0.523 0.473 2.155", "O -0.487 2.783 0.783", "Ge 1.981 1.034 -0.932", "O -0.817 0.354 -0.199", "N -1.830 1.183 -0.764", "O -0.428 -1.690 -1.775", "O -0.604 -3.639 0.124", "O -1.562 -1.398 1.600", "H 2.569 2.230 2.143", "H -0.124 -0.246 2.007", "H -1.206 2.435 0.170", "H 2.226 -0.493 -1.030", "H 1.290 1.439 -2.258", "H 3.396 1.680 -0.983", "H -1.712 1.171 -1.783", "H -2.737 0.743 -0.577", "H 0.458 -1.598 -2.155", "H -0.539 -0.877 -1.179", "H 0.290 -3.904 0.386", "H -0.473 -2.987 -0.614", "H -1.421 -0.748 0.849", "H -1.248 -2.249 1.228"], "intermediate 1": ["O 0.520 2.050 1.360", "Si 0.379 1.276 -0.138", "O 1.852 0.633 -0.700", "O 0.493 2.789 -1.012", "Ge -1.626 0.845 -1.418", "O 0.029 -0.323 0.713", "N 0.878 -0.604 1.846", "O -2.421 -0.302 1.976", "O 2.281 -2.030 -1.325", "O -0.333 -2.708 -0.460", "H 0.688 1.372 2.046", "H 2.324 1.239 -1.289", "H 1.088 3.434 -0.601", "H -2.784 1.795 -1.007", "H -1.409 1.127 -2.930", "H -2.236 -0.580 -1.356", "H 0.356 -1.287 2.402", "H 1.690 -1.108 1.473", "H -2.484 0.577 2.378", "H -1.566 -0.284 1.481", "H 1.403 -2.412 -1.112", "H 2.163 -1.075 -1.111", "H -0.278 -1.796 -0.065", "H -1.007 -2.630 -1.151"], "saddle 2": ["O -1.211 0.792 -0.035", "Si -0.448 -0.450 -0.835", "O 0.729 -0.104 -1.939", "O -1.200 -1.924 -0.835", "Ge -2.365 0.216 -3.082", "O 0.694 -0.791 0.394", "N 0.226 -1.117 1.702", "O 2.385 -0.710 3.400", "O 0.510 2.629 1.321", "O 2.765 0.899 1.075", "H -1.972 1.177 -0.496", "H 0.400 0.161 -2.811", "H -1.963 -1.992 -1.428", "H -1.769 0.640 -4.491", "H -3.396 1.413 -2.927", "H -3.390 -0.874 -3.610", "H -0.239 -2.029 1.635", "H -0.502 -0.436 1.947", "H 1.597 -0.955 2.833", "H 2.948 -1.498 3.405", "H -0.130 2.045 0.866", "H 1.348 2.119 1.290", "H 2.876 0.492 1.959", "H 2.106 0.297 0.660"], "intermediate 2": ["O 1.768 -2.576 -0.350", "Si 0.547 -1.505 -0.242", "O 0.365 -0.772 -1.687", "O -0.739 -2.316 0.312", "Ge -1.744 1.777 -1.418", "O 0.854 -0.323 0.914", "N 1.935 0.581 0.611", "O -1.270 0.989 2.152", "O -2.906 -0.870 0.914", "O 3.925 -0.933 -0.674", "H 2.647 -2.169 -0.557", "H -0.227 0.040 -1.707", "H 3.322 -0.254 -0.268", "H -1.686 2.666 -0.080", "H -3.197 1.177 -1.087", "H -2.306 2.964 -2.330", "H 1.495 1.397 0.168", "H 2.255 0.896 1.531", "H -1.584 -1.815 0.498", "H -1.430 1.713 1.519", "H -2.429 -0.195 1.457", "H -3.178 -0.368 0.125", "H 4.065 -0.635 -1.586", "H -0.481 0.532 1.784"], "saddle 3": ["O 0.850 -2.259 0.849", "Si -0.536 -1.846 0.087", "O -0.323 -0.825 -1.132", "O -1.208 -3.290 -0.339", "Ge -1.494 2.032 -1.148", "O -1.646 -1.255 1.200", "N -1.267 -0.053 1.890", "O 2.824 -0.436 0.561", "O 1.070 1.451 1.527", "O 2.127 -0.365 -2.129", "H 1.619 -1.631 0.769", "H -0.840 0.330 -1.145", "H 1.195 -0.533 -1.817", "H -2.755 2.316 -0.245", "H -1.947 2.732 -2.485", "H -0.513 3.135 -0.585", "H 0.255 0.882 1.612", "H -2.033 0.604 1.713", "H -2.011 -3.265 -0.878", "H 2.279 0.308 0.916", "H -1.329 -0.293 2.884", "H 0.841 2.088 0.831", "H 2.105 0.522 -2.518", "H 2.736 -0.350 -0.416"], "the products' complex": ["O -0.410 0.509 -2.730", "Si 0.456 0.231 -1.348", "O 1.958 0.777 -1.766", "O 0.362 -1.246 -0.793", "Ge 2.638 1.286 2.101", "O -0.032 1.361 -0.187", "N -1.355 1.143 0.340", "O -2.958 -0.093 -1.650", "O -1.816 -2.629 -1.322", "O -0.056 -1.700 1.787", "H -1.368 0.319 -2.619", "H 2.670 0.591 -1.136", "H -2.521 0.351 -0.877", "H 3.733 1.336 3.184", "H 2.957 0.151 1.114", "H 2.598 2.629 1.353", "H -1.675 2.078 0.607", "H -1.223 0.629 1.218", "H -2.729 -1.043 -1.533", "H -2.059 -3.077 -0.498", "H -0.960 -2.139 -1.112", "H 1.277 1.023 2.770", "H 0.128 -1.497 0.823", "H 0.384 -0.988 2.275"]}, "run_times": ["search by a learned potential (OrbMol-v2) plus a model of solvation (24 atoms): 733 s on 32 vCPUs (AMD EPYC).", "convergence of saddles, with the descents to their ends, by B3LYP-D4 in C-PCM water, in PySCF, 5 runs (24 atoms): 548 to 801 s each on 8 vCPUs (AMD EPYC, Intel Xeon).", "relaxation of the lowest candidates by B3LYP-D4 in C-PCM water, in PySCF, 4 runs (24 atoms): 338 to 489 s each on 8 vCPUs (AMD EPYC, Intel Xeon).", "vibrations by B3LYP-D4 in C-PCM water, in PySCF, 7 runs (24 atoms): 719 to 881 s each on 16 vCPUs (AMD EPYC, Intel Xeon).", "def2-TZVPD single points in PySCF, in four functionals in SMD water, and in ωB97M-V also in C-PCM and a vacuum, 14 runs (5 to 24 atoms): 25 to 903 s each on 4 vCPUs (AMD EPYC, Intel Xeon).", "search by a learned potential (OrbMol-v2) plus a model of solvation, 3 runs (11 to 13 atoms): 26 to 217 s each on 16 vCPUs (AMD EPYC).", "relaxation of the lowest candidates by B3LYP-D4 in C-PCM water, in PySCF, 5 runs (5 to 13 atoms): 22 to 147 s each on 4 vCPUs (AMD EPYC).", "vibrations by B3LYP-D4 in C-PCM water, in PySCF, 5 runs (5 to 13 atoms): 15 to 237 s each on 4 vCPUs (AMD EPYC, Intel Xeon).", "search by a learned potential (OrbMol-v2) plus a model of solvation, 2 runs (5 atoms): 15 to 72 s each on 4 vCPUs (AMD EPYC)."]}